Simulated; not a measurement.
{"formula": "C12H10N2O4SZn", "space_group": "C2/c", "property": "relaxed structure and formation energy", "method": {"name": "r²SCAN+rVV10", "program": "dft", "known_error": "On molecular and organic crystals with hydrogen in our tests, none with a Hubbard U, it put 14 formation energies 0.1 eV per atom below their measured enthalpies, and made volumes 5% too small, on average. Its competing phases and elements may have used any of our builds. Put on one zero, their energies agreed within 0.13 meV per atom in nine of ten, but about one magnetic run in fifty ended in another state."}, "notes": ["The hull is built from a list of measured and predicted phases of these elements, in the same method. Most of those were relaxed by a learned potential and then loosely by DFT, which in a few left the potential's cell as it was.", "The formation energy leaves out zero-point energy, which matters with so much hydrogen.", "An organic compound can lie far above the hull and still keep, since its bonds change only over high barriers.", "The groups are judged by their atoms' distances, and leave out bonds to metals.", "A label such as H1 counts that element's sites, in the structure's order.", "The formation energy is relative to N₂ molecules, H₂ molecules, hcp Zn, graphite, O₂ molecules and orthorhombic S₈.", "Our list of phases has no other structure of this formula, so none was compared.", "The gap in r²SCAN+rVV10 is typically 20 to 30% too narrow, by our tests."], "values": {"formation_energy_eV_per_atom": -0.309, "energy_above_hull_meV_per_atom": 241, "cohesive_energy_eV_per_atom": 5.03, "band_gap_eV": 2.51, "gap_is_direct": true, "least_direct_gap_eV": 2.51, "density_g_per_cm3": 1.92, "volume_Å3_per_atom": 9.92, "magnetic_order": "none", "covalent_groups_of_non_metals_per_formula_unit": {"C12H10N2": 1, "SO4": 1}, "dimensions_of_bonding": 2, "is_polar": false, "nearest_neighbours_Å": {"H–C": 1.08, "N–C": 1.34, "C–C": 1.35, "O–S": 1.46, "Zn–O": 1.94}, "neighbours": {"N": "2 C at 1.34 Å (118° apart) and 1 Zn at 2.00 Å", "H1, H2, H3, H4 and H5": "1 C at 1.08 to 1.09 Å", "Zn": "2 O at 1.94 Å and 2 N at 2.00 Å [ZnO₂N₂ tetrahedron, angles 103 to 127°]", "C1": "3 C (2 at 1.40 and 1 at 1.45 Å)", "C2, C3 and C4": "1 H at 1.08 to 1.09 Å and 2 C at 1.35 to 1.45 Å (C–C–C 119 to 124°)", "C5 and C6": "1 H at 1.08 to 1.09 Å, 1 N at 1.34 Å and 1 C at 1.38 Å (N–C–C 122 to 123°)", "O1": "1 S at 1.46 Å", "O2": "1 S at 1.52 Å and 1 Zn at 1.94 Å (S–O–Zn 120°)", "S": "4 O (2 at 1.46 and 2 at 1.52 Å)"}, "lowest_mixture_of_other_formulas": [{"formula": "(NH4)2CO3·H2O", "space_group": "Pnma", "share_of_atoms": 0.567, "formation_energy_eV_per_atom": -0.855, "structure_is_from": "OQMD"}, {"formula": "C", "share_of_atoms": 0.367}, {"formula": "ZnS", "space_group": "F-43m", "share_of_atoms": 0.067, "formation_energy_eV_per_atom": -0.973, "structure_is_from": "the Materials Project"}], "energy_above_that_mixture_meV_per_atom": 241}, "structure": {"cell": {"a": 4.86, "b": 15.242, "c": 16.127, "beta": 95.12}, "sites": [["N", "8f", 0.1329, 0.1046, 0.1571], ["H", "8f", -0.0008, 0.2122, 0.8627], ["H", "8f", 0.0831, 0.0006, 0.0754], ["H", "8f", 0.1285, 0.433, 0.0291], ["H", "8f", 0.1729, 0.3197, 0.4325], ["H", "8f", 0.2025, 0.2162, 0.2299], ["Zn", "4e", 0, 0.0336, 0.25], ["C", "8f", 0.0257, 0.3188, 0.9532], ["C", "8f", 0.0858, 0.2757, 0.8802], ["C", "8f", 0.1593, 0.3989, 0.9716], ["C", "8f", 0.167, 0.2848, 0.4911], ["C", "8f", 0.177, 0.0648, 0.0851], ["C", "8f", 0.2543, 0.3159, 0.8275], ["O", "8f", 0.183, 0.3662, 0.3074], ["O", "8f", 0.1712, 0.4767, 0.1988], ["S", "4e", 0, 0.4179, 0.25]], "relaxed_in": "r²SCAN+rVV10", "before_relaxation": {"source": "a measured one from the Crystallography Open Database", "space_group": "C2/c", "cell": {"a": 4.932, "b": 15.374, "c": 16.404, "beta": 92.39}, "sites": [["N", "8f", 0.1408, 0.0989, 0.1586], ["H", "8f", 0.0036, 0.2283, 0.8633], ["H", "8f", 0.0992, 0.0113, 0.0718], ["H", "8f", 0.1361, 0.4234, 0.0217], ["H", "8f", 0.169, 0.3062, 0.439], ["H", "8f", 0.2199, 0.2041, 0.2239], ["Zn", "4e", 0, 0.0242, 0.25], ["C", "8f", 0.0242, 0.3199, 0.9522], ["C", "8f", 0.0796, 0.2818, 0.8774], ["C", "8f", 0.1564, 0.3975, 0.9711], ["C", "8f", 0.166, 0.2825, 0.4911], ["C", "8f", 0.1826, 0.0639, 0.0852], ["C", "8f", 0.2446, 0.3229, 0.8253], ["O", "8f", 0.1656, 0.3627, 0.306], ["O", "8f", 0.1777, 0.4699, 0.2013], ["S", "4e", 0, 0.4128, 0.25]]}}, "measured": ["Measured at an unlisted temperature: a = 4.932 Å, b = 15.374 Å, c = 16.404 Å and β = 92.39° (Acta Crystallographica C, 2007; COD 2015892). The relaxed volume is 4.3% smaller. In the measured cell, the relaxed fractional coordinates put every atom but H within 0.15 Å of its measured place, and every H within 0.25 Å. A measured place of H is often rough, above all where it was found with X-rays, which hardly see H and put it too near the atom that it is bonded to."], "notes_on_the_results": {"notes": ["DFT reaches this structure both by itself and after a learned potential has taken the relaxation's first steps. No distortion of lower symmetry was looked for, except any that an order of spins or orbitals brings, so the crystal may be unstable against one.", "Through its 2 N and 2 O, Zn shares corners with 2 S. Through its 4 O, S shares corners with 2 Zn. That count leaves out C.", "The strongest bonds, judged by their lengths, form layers, and the shortest contact between those is H–O at 2.08 Å. Between atoms other than H it is C–O at 3.08 Å.", "No moments survive from a start with parallel spins.", "The band gap is direct, at the zone-boundary point k = (0.5, 0.5, −0.5). Here k is in the reciprocal axes of the conventional cell."]}, "run_times": {"relaxation_and_ground_state": ["The learned potential PET-MAD, first guess at the structure, which DFT may not use (60 atoms): 34 s on 4 vCPUs (AMD EPYC).", "r²SCAN+rVV10 single point, 2 runs (60 atoms, 20 k-points, spin-polarised): 18 to 25 s each on 16 vCPUs (AMD EPYC).", "r²SCAN+rVV10 relaxation, 5 runs (60 atoms): from 11 s (12 k-points, 3 steps) to 55 s (20 k-points, 13 steps) on 16 vCPUs (AMD EPYC), summing to 2.1 min.", "r²SCAN+rVV10 single point with band energies, 2 runs (60 atoms, 20 k-points): 10 s (bands at 8 k-points) and 18 s (bands at 36 k-points) on 16 vCPUs (AMD EPYC).", "Together these used 55 vCPU-minutes."]}}